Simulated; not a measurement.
{"formula": "Na2SiO2(OH)2·5H2O", "space_group": "P2_1", "property": "relaxed structure and formation energy", "method": {"name": "r²SCAN+rVV10", "program": "dft", "known_error": "On layered crystals in our tests, it missed measured formation enthalpies by 0.08 eV per atom and volumes by 1.9% on average. Its competing phases and elements may have used any of our builds. Put on one zero, their energies agreed within 0.13 meV per atom in nine of ten, but about one magnetic run in fifty ended in another state."}, "notes": ["A learned potential took the relaxation's first steps, and DFT finished it. No distortion of lower symmetry was looked for, except any that an order of spins or orbitals brings, so the crystal may be unstable against one.", "The hull is built from a list of measured and predicted phases of these elements, in the same method. Most of those were relaxed by a learned potential and then loosely by DFT, which in a few left the potential's cell as it was.", "The formation energy leaves out zero-point energy, which matters with so much hydrogen.", "A label such as Na1 counts that element's sites, in the structure's order.", "Our list of phases has no other structure of this formula, so none was compared.", "The gap in r²SCAN+rVV10 is typically 20 to 30% too narrow, by our tests."], "structure": {"cell": {"a": 6.234, "b": 5.846, "c": 11.189, "beta": 101.89}, "sites": [["Na", "2a", 0.0754, 0, 0.1348], ["Na", "2a", 0.431, 0.0289, 0.3842], ["H", "2a", 0.0272, 0.2352, 0.6867], ["H", "2a", 0.0311, 0.4798, 0.6267], ["H", "2a", 0.0962, 0.4131, 0.2721], ["H", "2a", 0.1563, 0.7348, 0.498], ["H", "2a", 0.1876, 0.7992, 0.6366], ["H", "2a", 0.2912, 0.2797, 0.0075], ["H", "2a", 0.3038, 0.414, 0.2076], ["H", "2a", 0.3168, 0.6562, 0.9935], ["H", "2a", 0.3381, 0.1132, 0.6334], ["H", "2a", 0.4297, 0.5452, 0.3758], ["H", "2a", 0.4292, 0.5284, 0.8456], ["H", "2a", 0.462, 0.7873, 0.1605], ["Si", "2a", 0.2913, 0.9841, 0.8729], ["O", "2a", 0.067, 0.8708, 0.343], ["O", "2a", 0.166, 0.0088, 0.7329], ["O", "2a", 0.1856, 0.1815, 0.9531], ["O", "2a", 0.2011, 0.6707, 0.5801], ["O", "2a", 0.2285, 0.7265, 0.9163], ["O", "2a", 0.2438, 0.3479, 0.2755], ["O", "2a", 0.4486, 0.1426, 0.5841], ["O", "2a", 0.4543, 0.9496, 0.1835], ["O", "2a", 0.4457, 0.5133, 0.1023]], "relaxed_in": "r²SCAN+rVV10", "before_relaxation": {"source": "a measured one from the Crystallography Open Database", "space_group": "P2_1", "cell": {"a": 6.34, "b": 5.96, "c": 11.43, "beta": 102.1}, "sites": [["Na", "2a", 0.07, 0, 0.1274], ["Na", "2a", 0.426, 0.041, 0.3836], ["H", "2a", 0.023, 0.245, 0.688], ["H", "2a", 0.033, 0.478, 0.634], ["H", "2a", 0.107, 0.416, 0.268], ["H", "2a", 0.156, 0.745, 0.507], ["H", "2a", 0.186, 0.813, 0.639], ["H", "2a", 0.293, 0.282, 0.0048], ["H", "2a", 0.309, 0.416, 0.209], ["H", "2a", 0.311, 0.666, 0.9875], ["H", "2a", 0.344, 0.123, 0.63], ["H", "2a", 0.433, 0.557, 0.378], ["H", "2a", 0.453, 0.522, 0.844], ["H", "2a", 0.462, 0.791, 0.1617], ["Si", "2a", 0.292, 0.9874, 0.8729], ["O", "2a", 0.059, 0.873, 0.3394], ["O", "2a", 0.1672, 0.012, 0.7366], ["O", "2a", 0.1938, 0.185, 0.9547], ["O", "2a", 0.204, 0.683, 0.5857], ["O", "2a", 0.226, 0.737, 0.9213], ["O", "2a", 0.244, 0.36, 0.2711], ["O", "2a", 0.4415, 0.152, 0.5821], ["O", "2a", 0.448, 0.946, 0.1852], ["O", "2a", 0.4532, 0.516, 0.101]]}}, "values": {"formation_energy_eV_per_atom": -1.462, "energy_above_hull_meV_per_atom": 0, "cohesive_energy_eV_per_atom": 3.99, "band_gap_eV": 5.4, "gap_is_direct": false, "least_direct_gap_eV": 5.53, "density_g_per_cm3": 1.92, "volume_Å3_per_atom": 8.31, "magnetic_order": "none", "dimensions_of_bonding": 2, "is_polar": true, "nearest_neighbours_Å": {"H–O": 0.97, "Si–O": 1.61, "Na–O": 2.29}, "neighbours": {"Na1": "6 O at 2.29 to 2.65 Å", "Na2": "6 O at 2.31 to 2.41 Å [NaO₆ octahedron, angles 78 to 101°]", "H1, H2, H3, H5, H7, H8 and H12": "1 O at 0.99 to 1.01 Å, facing 1 O at 1.56 to 1.72 Å (O–H···O 171 to 179°)", "H4, H6, H9, H10 and H11": "1 O at 0.97 to 0.98 Å, facing 1 O at 1.80 to 1.99 Å (O–H···O 167 to 177°)", "Si": "4 O (2 at 1.61, 1 at 1.65 and 1 at 1.68 Å) [SiO₄ tetrahedron, angles 106 to 116°]", "O1, O6 and O7": "2 H at 0.98 to 1.00 Å (102 to 108° apart) and 2 Na at 2.31 to 2.65 Å (Na–O–Na 78 to 112°)", "O2": "1 Si at 1.61 Å", "O3": "1 H at 0.98 Å, 1 Si at 1.68 Å and 2 Na at 2.51 and 2.53 Å", "O4": "2 H at 0.98 and 1.00 Å (105° apart) and 1 Na at 2.39 Å", "O5": "1 H at 1.01 Å, 1 Si at 1.65 Å and 1 Na at 2.29 Å", "O8": "2 H at 0.97 and 0.99 Å (107° apart) and 2 Na at 2.33 Å (Na–O–Na 86°)", "O9": "1 H at 1.56 Å (bonded to another atom) and 1 Si at 1.61 Å"}, "shortest_distances_of_other_pairs_Å": {"Na–Na": 3.19, "Na–Si": 3.47}, "lowest_mixture_of_other_formulas": [{"formula": "Na2SiO2(OH)2·8H2O", "space_group": "Ibca", "share_of_atoms": 0.715, "formation_energy_eV_per_atom": -1.356, "structure_is_from": "the Materials Project"}, {"formula": "Na3SiO3(OH)·5H2O", "space_group": "Pbca", "share_of_atoms": 0.24, "formation_energy_eV_per_atom": -1.522, "structure_is_from": "the Materials Project"}, {"formula": "Na2Si2O5", "space_group": "P2_1/c", "share_of_atoms": 0.045, "formation_energy_eV_per_atom": -2.758, "structure_is_from": "the Materials Project"}], "energy_above_that_mixture_meV_per_atom": -3}, "measured": ["Measured at an unlisted temperature: a = 6.340 Å, b = 5.960 Å, c = 11.430 Å and β = 102.10° (Acta Crystallographica B 27, 2269, 1971; COD 2106223). The relaxed volume is 5.5% smaller. In the measured cell, the relaxed fractional coordinates put every atom but H within 0.10 Å of its measured place, and every H within 0.18 Å. A measured place of H is often rough, above all where it was found with X-rays, which hardly see H and put it too near the atom that it is bonded to.", "Measured on Na2SiO3(H2O)6 (phase not stated): density 1.807 g/cm³.", "Measured on Na2SiO3(H2O)6 (phase not stated): formation enthalpy -3316 kJ/mol (298 K).", "Measured on Na2SiO3(H2O)6 (phase not stated): formation enthalpy -3316 kJ/mol, or -1.4321 eV/atom (298 K).", "Measured: volume 8.80 Å³/atom (diffraction)."], "notes_on_the_results": {"notes": ["Its volume ends 6% smaller than in the measured structure from which it began. The calculation leaves out thermal and zero-point expansion.", "Through its 6 O, Na1 shares a face with 1 Na, and corners with 2 Na (Na–O–Na 111°) and 3 Si. Through its 6 O, Na2 shares a face with 1 Na, and corners with 2 Na (Na–O–Na 112°). Through its 4 O, Si shares corners with 3 Na.", "The strongest bonds, judged by their lengths, form layers, and the shortest contact between those is H–O at 1.56 Å. Between atoms other than H it is O–O at 2.56 Å.", "The formation energy is relative to bcc Na, H₂ molecules, diamond Si and O₂ molecules.", "The relaxed crystal is itself among the listed phases, one from the Materials Project, and the Materials Project or the COD lists a sample in its space group.", "No moments survive from a start with parallel spins.", "The band gap is indirect, from the zone-boundary point k = (0.5, 0, 0) to Γ. The least direct gap lies at Γ. Here k is in the reciprocal axes of the conventional cell."]}, "run_times": {"relaxation_and_ground_state": ["The learned potential PET-MAD, first guess at the structure, which DFT may not use (48 atoms): 26 s on 4 vCPUs (AMD EPYC).", "r²SCAN+rVV10 single point (48 atoms, 24 k-points, spin-polarised): 16 s on 16 vCPUs (AMD EPYC).", "r²SCAN+rVV10 relaxation, 2 runs (48 atoms): 19 s (24 k-points, 7 steps) and 19 s (96 k-points, 2 steps) on 16 vCPUs (AMD EPYC).", "r²SCAN+rVV10 single point with band energies, 2 runs (48 atoms, 24 k-points): 13 s (bands at 20 k-points) and 25 s (bands at 72 k-points) on 16 vCPUs (AMD EPYC).", "Together these used 26 vCPU-minutes."]}}